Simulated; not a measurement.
{"formula": "Pb2NbO2(SeO3)2Cl", "space_group": "P2_1", "property": "point defect", "of": {"defect": "Pb on Nb's site"}, "method": {"name": "HSE06 supercell at one k-point, with the atoms held where r²SCAN left them after a search in PBEsol, and corrected for its size", "program": "VASP 6.6.1, with our DFT code for the band gap and the permittivities, and pydefect 0.10.1 for the correction", "known_error": "This sort of defect wasn't checked systematically, but donors' levels deeper than 0.1 eV were 0.3 eV from measured ones on average, and anion vacancies' 0.5 eV; it binds localised holes less deeply than our study in r²SCAN, by up to 2 eV in the widest gaps."}, "notes": ["Charges from +1 to −1 were calculated, in a supercell of 56 atoms whose images lie 10.2 Å apart. There, at one mean-value k-point, away from Γ, VASP relaxed nine defect structures with PBEsol, and then, with r²SCAN, the best at each charge that the defect held. A relaxation stops, often at its first step in the second functional, once it is predicted to gain under 4 meV more in the first or 8 meV in the second, and that gain is counted. One that runs out of steps may have up to 50 meV left. The size correction (after Kumagai and Oba) uses a static permittivity of 13 to 29 by axis.", "VASP then ran HSE06 on three of the defect's structures and on the perfect cell, with the atoms held. Those are the states that were stable in r²SCAN or might become so, and the hybrid hasn't tested any other charge. The valence-band top is the perfect cell's highest level, moved by r²SCAN's step from its k-point to the true top, and the gap of 3.6 eV is HSE06's by our DFT code. These values leave out spin–orbit coupling, which hardly changes the ground state's gap.", "No charge more negative than −1 was calculated, so any level at which this Pb takes electrons into its own s shell is missing. Only the nearest neighbours are listed, so longer bonds may be left out.", "In such a compound of Nb and Pb, HSE06's gap may be too wide as well as too narrow, and the levels' depths err with it.", "The remaining notes are on the crystal's structure and ground state.", "The gap in r²SCAN is typically 20 to 30% too narrow, by our tests."], "caution": "Some of these results are doubtful; see the notes after them.", "structure": {"cell": {"a": 8.656, "b": 5.429, "c": 10.803, "beta": 112.31}, "sites": [["Pb", "2a", 0.1837, 0, 0.202], ["Pb", "2a", 0.3122, 0.4523, 0.5213], ["Nb", "2a", 0.342, 0.4465, 0.9302], ["Se", "2a", 0.1142, 0.9479, 0.7932], ["Se", "2a", 0.483, 0.4443, 0.2715], ["Cl", "2a", 0.1421, 0.9306, 0.4523], ["O", "2a", 0.0918, 0.3998, 0.2654], ["O", "2a", 0.1262, 0.2184, 0.8807], ["O", "2a", 0.1759, 0.7344, 0.923], ["O", "2a", 0.3185, 0.3815, 0.1267], ["O", "2a", 0.3289, 0.505, 0.7648], ["O", "2a", 0.421, 0.6967, 0.3339], ["O", "2a", 0.4383, 0.2198, 0.3672], ["O", "2a", 0.4695, 0.1415, 0.9637]], "relaxed_in": "r²SCAN", "starting_structure": "a measured one from the Crystallography Open Database"}, "values": {"host_band_gap_eV": 3.59, "stable_charges": [0, -1], "further_charges_may_be_stable": true, "transition_levels": [{"charges": "0/-1", "above_valence_band_eV": 0.73, "below_conduction_band_eV": 2.86}]}, "ground_state": {"method": "r²SCAN", "program": "our DFT code", "energy_above_hull_meV_per_atom": 0, "magnetic_order": "none"}, "notes_on_the_results": {"notes": ["As the Fermi level rises through the gap, the defect's charge goes from 0 to −1. (0/−1) lies 0.73 eV above the valence-band top and 2.86 eV below the conduction-band bottom. No positive state was found to be stable in the gap (but no starting structure put a second hole into the first one's distortion).", "Counting from the valence-band top, the study from r²SCAN's energies, in the same gap, has (0/−1) at 1.05 eV. That study's energy at a charge of 0 isn't plain r²SCAN's, whose self-interaction tends to spread a carrier. The trapped hole's energy is taken from its orbital, as calculated in the same structure without that carrier.", "At a charge of −1, it has 6 O at 2.00 to 2.27 Å, where Nb had 6 O at 1.78 to 2.24 Å. At a charge of 0, with one unpaired electron and 90% of the atoms' spin on one O, it has 6 O at 2.11 to 2.21 Å, where Nb had 6 O at 1.78 to 2.24 Å.", "At a charge of 0, HSE06 leaves a force of 1.0 eV/Å, net of any in the perfect cell, on an atom, so that state might gain up to some tenths of an eV by relaxing. With self-interaction taken out, the study in r²SCAN traps a hole 1.05 eV from the valence-band top, at a charge of 0. Methods can differ by half an eV or more on such a carrier, even on one structure.", "At a charge of +1, r²SCAN's own state would be stable. It is left out, since this method can't put a further hole's energy on the same footing as the trapped first one's, so the defect may well turn positive."]}, "run_times": {"this_property": ["Our DFT code, r²SCAN single point (28 atoms, 24 k-points): 23 s on 4 vCPUs (AMD EPYC).", "Our DFT code, r²SCAN single point (28 atoms, 96 k-points): 22 s on 16 vCPUs (AMD EPYC).", "Our DFT code, HSE06 single point with band energies (28 atoms, 30 k-points, bands at 2 k-points): 3.6 min on 32 vCPUs (Intel Xeon).", "Our DFT code, r²SCAN single point with band energies (28 atoms, 50 k-points, bands at 4 k-points): 15 s on 16 vCPUs (AMD EPYC).", "Our DFT code, r²SCAN DFPT Γ-point phonons, permittivity and Born charges with their ground state (28 atoms, 36 k-points, further k-points of its own for the field's response): 2.9 min on 16 vCPUs (AMD EPYC).", "pydefect, finite-size charge corrections, 18 runs: 2 to 3 s each on 4 vCPUs (AMD EPYC), summing to 38 s.", "Its runs, timed or not, include those on the perfect crystal, and the semilocal search for the defect's structures."]}}